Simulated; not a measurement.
{"formula": "Rb2AgCuCl6", "space_group": "I4/mmm", "property": "band gap", "method": {"name": "HSE06, without phonons or spin–orbit coupling", "program": "dft", "known_error": "In our tests HSE06 closed several narrow gaps, of up to 0.3 eV, and an optical one of 0.75 eV. A zero can also be false where the real crystal has a lower symmetry."}, "notes": ["The calculation keeps the crystal's symmetry, so it could miss a gap that needs orbitals or charges to order, or atoms to pair.", "The remaining notes are on the crystal's structure and ground state.", "By the formula's charges, there are holes on its Cu, its Ag or its anions, which r²SCAN+rVV10 may spread too far. So the real crystal may have moments or a gap, as most other salts with such holes do in our calculations."], "structure": {"cell": {"a": 6.94, "c": 10.112}, "sites": [["Rb", "4d", 0, 0.5, 0.25], ["Ag", "2a", 0, 0, 0], ["Cu", "2b", 0, 0, 0.5], ["Cl", "4e", 0, 0, 0.2406], ["Cl", "8h", 0.2674, 0.2674, 0]], "relaxed_in": "r²SCAN+rVV10", "starting_structure": "a calculated one from the Alexandria database"}, "values": {"band_gap_eV": 0.0}, "ground_state": {"method": "r²SCAN+rVV10", "program": "dft", "energy_above_hull_meV_per_atom": 0, "band_gap_eV": 0.0, "magnetic_order": "none"}, "notes_on_the_results": {"notes": ["The valence and conduction bands overlap, by at least 0.45 eV."]}, "run_times": {"this_property": ["HSE06 single point with band energies (10 atoms, 75 k-points, bands at 5 k-points): 24 s on 16 vCPUs (Intel Xeon).", "HSE06 single point (10 atoms, 75 k-points): 21 s on 16 vCPUs (Intel Xeon).", "Together these used 12 vCPU-minutes."]}}